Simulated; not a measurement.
{"material": "amorphous SiO₂/largely crystalline HfO₂ with an oxide layer of 75% Rb and 25% Ge", "family": "dipole layers between amorphous silica and largely crystalline hafnia", "design": {"dopant": "Rb", "codopant": "Ge", "share": 25}, "added_cations_1e14_per_cm2": {"Ge": 1.81, "Rb": 5.44}, "method": "Learned potentials made this structure. NEP89 quenched the two films, and PET-MAD relaxed them, and then, with every mass set to 25 u, melted the middle of the stack at 5000 K, held it at 3200 K for 4.5 ps, cooled it to 1400 K in 9 ps and then to 100 K, and relaxed it. r²SCAN at 500 eV (PAW, Γ point, dipole correction) then relaxed it for up to 12 steps, towards 0.12 eV/Å. Atoms tagged 0 stayed where the potentials put them, and those tagged 2 moved as one body. The undoped stacks' and crystalline oxides' values were calculated beforehand in the DFT code, with the same PAW files. A threshold shift is the vacuum step of a blank, which is the same stack with a layer of HfO₂, less this stack's.", "check_against_measurements": "This method missed its check: for six elements, differences between mean shifts were 0.32 V off, where 0.25 was allowed and predicting no change gives 0.44. That supports a large change's direction, and not its size. The other quantities are unchecked. No measured shift was compared for Ge. No measured shift was compared for Rb.", "limits": "There is no silicon channel, gate metal or fixed charge, and the layer was put at the interface by hand. The potentials have no explicit long-range electrostatics. PET-MAD's energies favour large dipoles more than r²SCAN's do, so it probably exaggerates differences between layers. The slab's free faces can set its gap. The melt's height is fixed by an assumed volume for each oxide, which the added thickness mostly repeats.", "note": "This is one small glass. Its step scatters from glass to glass by 0.6 to 1.2 V, depending on the layer, so only the mean of many is a prediction. A state's shares are as the DFT code divides it among the atoms, and another division would give other shares.", "zero_of_the_shifts": "The blank only adds HfO₂ to HfO₂, which should shift nothing, yet its vacuum step lies 0.26 ± 0.05 V from that of the stack with no layer, for an unknown cause. So the zero of these shifts is unsure by about that much, and those from the blank were mostly more negative than the measured ones.", "threshold_shift_of_all_cells_V": {"mean": -1.638, "standard_error": 0.102, "cells": 123, "mean_from_the_stack_with_no_layer": -1.373}, "r2SCAN": {"vacuum_step_hafnia_less_silica_eV": 1.188, "slab_gap_eV": 2.977, "highest_filled_state_shares": {"Si": 0.0, "O": 0.95, "Hf": 0.05, "Ge": 0.0, "Rb": 0.0}, "lowest_empty_state_shares": {"Si": 0.38, "O": 0.61, "Hf": 0.0, "Ge": 0.0, "Rb": 0.01}, "threshold_shift_V": -1.809, "largest_force_left_eV_per_angstrom": 0.083, "dopants": {"Ge": {"effective_coordination_number": 3.96, "oxygen_bond_angstrom": 1.749, "share_of_its_oxygens_on_Si": 0.38, "share_of_its_oxygens_on_Hf": 0.62}, "Rb": {"effective_coordination_number": 5.94, "oxygen_bond_angstrom": 2.905, "share_of_its_oxygens_on_Si": 0.71, "share_of_its_oxygens_on_Hf": 0.35}}, "Si_O_Si_bridges": 45, "oxygens_on_one_Si": 7, "O_O_bonds": 0}, "structure_from_the_learned_potentials": {"cell_angstrom": [10.5, 10.5, 30.0], "elements": "Si O O Si Si O O O O Si O O O Si O Si O Si O O O O Si O Si Si Si Si O O Si O O O Si Si Si Si O O O O Si O O O Si O O O O O O O O Si O O O O O O O O O Si O Si O Si O Si O O O Hf O O Hf O Hf Hf Hf O O Hf Hf O Hf O O O Hf O Hf O O O O O Hf Hf O O Hf O Hf O O O O O O Hf Hf O O Hf O O O O O Hf O Hf O O O Hf O Hf O O O Hf Hf O O Hf O O O O Ge Rb O O Rb Ge O Rb O O O Rb Rb O Rb", "tags": "011110101110101011011100011100110011010010000101001111111101111000100001212211212121211222211211112122212211112111122122121122222212211212112121111111111111111", "positions_angstrom": [[6.169, 8.598, 8.812], [1.874, 9.829, 12.927], [9.998, 3.244, 9.828], [9.322, 10.316, 11.317], [8.225, 3.417, 15.473], [3.147, 6.063, 7.053], [2.813, 5.363, 11.66], [7.966, 6.501, 6.309], [5.499, 8.118, 10.219], [8.039, 8.033, 12.543], [3.45, 0.323, 14.754], [3.481, 0.656, 8.472], [8.924, 4.403, 16.558], [1.668, 5.991, 7.743], [6.42, 8.017, 12.825], [1.436, 3.488, 6.444], [9.984, 0.805, 12.425], [2.408, 0.713, 13.558], [7.749, 8.847, 9.003], [1.535, 7.618, 11.638], [5.03, 1.227, 10.493], [5.266, 6.018, 11.792], [9.06, 3.06, 6.789], [9.16, 4.525, 7.434], [2.323, 1.757, 8.66], [10.402, 3.85, 11.272], [5.291, 4.028, 15.256], [1.688, 6.25, 10.834], [2.502, 4.258, 5.431], [5.231, 5.897, 5.653], [8.866, 7.936, 9.755], [6.871, 3.959, 14.674], [0.892, 1.212, 9.182], [1.892, 6.64, 9.223], [5.26, 7.652, 11.763], [10.334, 2.266, 13.176], [6.396, 6.218, 6.797], [2.366, 8.269, 12.902], [6.425, 4.864, 7.734], [9.197, 1.808, 7.823], [8.978, 7.624, 13.705], [5.918, 7.503, 7.652], [6.14, 3.351, 7.157], [2.119, 2.193, 7.108], [5.834, 2.175, 8.226], [2.902, 2.686, 9.89], [3.899, 4.96, 6.08], [3.926, 8.292, 12.358], [10.445, 3.09, 5.849], [4.702, 3.563, 6.408], [2.154, 7.558, 14.281], [3.26, 1.483, 12.396], [0.31, 5.388, 10.988], [0.997, 3.098, 12.219], [9.448, 2.748, 14.549], [3.88, 2.22, 11.123], [4.689, 3.524, 11.642], [8.834, 0.858, 10.17], [7.493, 2.953, 6.274], [4.392, 4.677, 13.967], [8.244, 7.203, 11.082], [9.926, 9.049, 10.394], [1.137, 1.565, 14.106], [9.209, 6.753, 8.641], [0.376, 6.528, 6.822], [5.028, 0.92, 8.891], [8.103, 9.645, 12.116], [9.854, 1.72, 9.305], [5.696, 10.062, 8.391], [9.309, 6.097, 7.192], [1.32, 4.409, 7.804], [4.225, 4.913, 12.357], [7.387, 10.179, 22.752], [6.708, 1.283, 18.904], [2.134, 2.443, 24.517], [5.638, 3.815, 23.042], [5.415, 10.457, 16.85], [7.462, 9.192, 19.17], [3.889, 6.398, 24.145], [0.494, 8.768, 18.975], [2.137, 3.813, 23.044], [5.575, 9.909, 18.888], [9.137, 9.065, 23.044], [5.658, 3.203, 20.949], [5.64, 5.253, 24.568], [7.532, 2.606, 20.368], [0.246, 7.316, 20.333], [7.386, 7.653, 22.56], [0.389, 6.4, 24.145], [0.384, 7.652, 22.56], [9.137, 7.694, 24.518], [5.537, 8.812, 20.805], [2.299, 10.253, 19.323], [5.639, 0.003, 24.567], [2.146, 4.949, 19.307], [2.801, 0.778, 17.435], [0.615, 3.579, 18.897], [9.23, 3.693, 20.84], [2.134, 7.693, 24.52], [4.302, 0.67, 19.736], [2.136, 9.064, 23.046], [7.389, 6.4, 24.144], [3.882, 7.652, 22.561], [2.114, 1.213, 20.721], [0.388, 1.15, 24.142], [0.387, 10.178, 22.754], [0.321, 2.202, 20.401], [8.908, 6.304, 19.992], [2.269, 8.924, 20.904], [6.468, 6.953, 18.4], [0.384, 2.401, 22.558], [9.038, 1.041, 20.659], [0.467, 5.996, 18.654], [9.297, 4.653, 18.692], [7.188, 7.438, 20.265], [9.137, 0.003, 24.568], [3.881, 2.401, 22.559], [5.474, 5.254, 18.63], [0.389, 4.929, 22.755], [2.138, 0.002, 24.568], [2.126, 3.681, 20.943], [5.635, 2.445, 24.513], [2.052, 6.359, 20.733], [3.835, 7.499, 20.389], [2.14, 5.252, 24.569], [3.888, 1.151, 24.143], [9.135, 2.445, 24.514], [3.888, 4.928, 22.754], [5.635, 7.694, 24.516], [9.138, 3.815, 23.042], [7.223, 4.276, 19.092], [7.388, 1.151, 24.141], [3.887, 10.177, 22.754], [0.498, 0.74, 18.982], [3.618, 6.249, 18.696], [5.637, 9.065, 23.044], [3.818, 2.442, 20.481], [7.383, 2.404, 22.557], [8.908, 2.542, 18.552], [9.377, 9.994, 19.368], [9.139, 5.253, 24.568], [9.209, 8.672, 20.94], [7.388, 4.93, 22.752], [3.825, 3.712, 18.92], [4.092, 0.97, 16.304], [0.19, 5.674, 14.338], [3.821, 8.845, 18.762], [5.49, 6.198, 20.583], [4.304, 7.644, 16.078], [7.933, 1.408, 17.625], [9.186, 3.422, 12.256], [0.009, 9.11, 15.497], [7.501, 2.08, 16.103], [4.667, 2.534, 15.593], [8.885, 10.497, 17.388], [0.689, 2.164, 16.683], [6.292, 0.753, 13.622], [5.249, 4.949, 16.557], [7.249, 4.452, 10.493]]}, "structure_after_r2SCAN": {"cell_angstrom": [10.5, 10.5, 30.0], "elements": "Si O O Si Si O O O O Si O O O Si O Si O Si O O O O Si O Si Si Si Si O O Si O O O Si Si Si Si O O O O Si O O O Si O O O O O O O O Si O O O O O O O O O Si O Si O Si O Si O O O Hf O O Hf O Hf Hf Hf O O Hf Hf O Hf O O O Hf O Hf O O O O O Hf Hf O O Hf O Hf O O O O O O Hf Hf O O Hf O O O O O Hf O Hf O O O Hf O Hf O O O Hf Hf O O Hf O O O O Ge Rb O O Rb Ge O Rb O O O Rb Rb O Rb", "tags": "011110101110101011011100011100110011010010000101001111111101111000100001212211212121211222211211112122212211112111122122121122222212211212112121111111111111111", "positions_angstrom": [[6.169, 8.598, 8.812], [1.772, 9.817, 12.808], [9.999, 3.253, 9.775], [9.3, 10.294, 11.269], [8.115, 3.453, 15.258], [3.147, 6.063, 7.053], [2.719, 5.326, 11.605], [7.966, 6.501, 6.309], [5.478, 8.135, 10.198], [8.019, 7.991, 12.52], [3.412, 0.267, 14.564], [3.481, 0.656, 8.472], [8.813, 4.467, 16.303], [1.668, 5.991, 7.743], [6.394, 7.984, 12.778], [1.436, 3.488, 6.444], [9.954, 0.822, 12.322], [2.332, 0.69, 13.437], [7.749, 8.847, 9.003], [1.493, 7.615, 11.599], [5.035, 1.245, 10.482], [5.158, 6.038, 11.708], [9.06, 3.06, 6.789], [9.16, 4.525, 7.434], [2.323, 1.757, 8.66], [10.33, 3.89, 11.226], [5.23, 3.998, 15.084], [1.624, 6.249, 10.813], [2.502, 4.258, 5.431], [5.231, 5.897, 5.653], [8.86, 7.926, 9.75], [6.777, 3.975, 14.412], [0.892, 1.212, 9.182], [1.892, 6.64, 9.223], [5.209, 7.664, 11.733], [10.285, 2.265, 13.091], [6.396, 6.218, 6.797], [2.322, 8.284, 12.848], [6.425, 4.864, 7.734], [9.197, 1.808, 7.823], [8.95, 7.574, 13.68], [5.918, 7.503, 7.652], [6.14, 3.351, 7.157], [2.119, 2.193, 7.108], [5.834, 2.175, 8.226], [2.926, 2.732, 9.823], [3.899, 4.96, 6.08], [3.887, 8.344, 12.301], [10.445, 3.09, 5.849], [4.702, 3.563, 6.408], [2.148, 7.549, 14.214], [3.143, 1.469, 12.256], [0.222, 5.429, 10.926], [0.927, 3.16, 12.174], [9.372, 2.737, 14.412], [3.867, 2.235, 11.08], [4.645, 3.541, 11.61], [8.811, 0.826, 10.109], [7.493, 2.953, 6.274], [4.272, 4.726, 13.891], [8.225, 7.177, 11.054], [9.928, 9.033, 10.36], [1.091, 1.568, 13.988], [9.209, 6.753, 8.641], [0.376, 6.528, 6.822], [5.028, 0.92, 8.891], [8.102, 9.599, 12.076], [9.854, 1.72, 9.305], [5.696, 10.062, 8.391], [9.309, 6.097, 7.192], [1.32, 4.409, 7.804], [4.136, 4.928, 12.296], [7.299, 10.183, 22.45], [6.619, 1.273, 18.648], [2.045, 2.448, 24.215], [5.549, 3.819, 22.74], [5.356, 10.456, 16.585], [7.384, 9.172, 18.858], [3.801, 6.403, 23.843], [0.382, 8.764, 18.637], [2.048, 3.818, 22.742], [5.492, 9.902, 18.643], [9.048, 9.07, 22.743], [5.557, 3.241, 20.62], [5.551, 5.258, 24.266], [7.445, 2.606, 20.098], [0.185, 7.344, 20.042], [7.297, 7.658, 22.258], [0.301, 6.404, 23.843], [0.296, 7.656, 22.258], [9.048, 7.699, 24.216], [5.455, 8.82, 20.504], [2.214, 10.257, 19.05], [5.55, 0.008, 24.265], [2.058, 4.953, 19.024], [2.702, 0.797, 17.181], [0.525, 3.591, 18.631], [9.152, 3.69, 20.542], [2.046, 7.698, 24.218], [4.209, 0.673, 19.446], [2.048, 9.068, 22.744], [7.3, 6.404, 23.842], [3.793, 7.656, 22.259], [2.029, 1.208, 20.442], [0.299, 1.155, 23.84], [0.298, 10.182, 22.452], [0.235, 2.199, 20.126], [8.85, 6.314, 19.729], [2.14, 8.897, 20.59], [6.39, 6.894, 18.147], [0.295, 2.406, 22.256], [8.946, 1.043, 20.367], [0.393, 6.017, 18.344], [9.22, 4.668, 18.454], [7.116, 7.433, 19.981], [9.048, 0.008, 24.266], [3.792, 2.406, 22.257], [5.396, 5.192, 18.467], [0.3, 4.934, 22.453], [2.049, 0.007, 24.267], [2.042, 3.677, 20.644], [5.546, 2.449, 24.211], [1.968, 6.351, 20.446], [3.746, 7.494, 20.105], [2.051, 5.256, 24.268], [3.799, 1.155, 23.841], [9.046, 2.449, 24.212], [3.799, 4.933, 22.452], [5.546, 7.699, 24.214], [9.049, 3.82, 22.74], [7.175, 4.276, 18.849], [7.299, 1.156, 23.839], [3.798, 10.182, 22.453], [0.412, 0.732, 18.709], [3.556, 6.238, 18.438], [5.548, 9.07, 22.742], [3.722, 2.44, 20.194], [7.294, 2.408, 22.256], [8.83, 2.548, 18.266], [9.275, 10.003, 19.079], [9.05, 5.258, 24.266], [9.136, 8.684, 20.634], [7.3, 4.935, 22.45], [3.709, 3.69, 18.612], [4.023, 0.97, 16.098], [0.218, 5.632, 14.32], [3.739, 8.845, 18.469], [5.413, 6.203, 20.345], [4.392, 7.572, 15.914], [7.837, 1.421, 17.372], [9.096, 3.428, 12.145], [0.024, 8.906, 15.644], [7.355, 2.142, 15.886], [4.576, 2.51, 15.33], [8.78, 10.517, 17.076], [0.581, 2.165, 16.489], [6.323, 0.506, 13.759], [5.235, 4.879, 16.395], [7.161, 4.442, 10.562]]}, "run_times": ["melt and quench of 2 cells with the learned potential PET-MAD, 64 runs (159 atoms): 2,054 to 6,371 s each on 4 vCPUs (AMD EPYC, Intel Xeon).", "r²SCAN relaxation, 125 runs (159 atoms): 105 to 773 s each on 16 vCPUs (AMD EPYC, Intel Xeon).", "HSE06 single point, 4 runs (159 atoms): 440 to 1,208 s each on 16 vCPUs (AMD EPYC, Intel Xeon)."]}